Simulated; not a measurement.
{"formula": "Rb3MgHg2Cl9", "space_group": "P-3m1", "property": "Bader charges", "method": {"name": "r²SCAN+rVV10, with Bader's analysis of the density", "program": "our DFT code", "known_error": "In our tests on over 100 crystals, our DFT code's and VASP's mean charges of an element differed by 0.01 e in the median, and by about 0.3 e at most, in perchlorates, where our DFT code's match a calculation with all the electrons."}, "notes": ["Sites are numbered by element in the order of the structure's list, and are given only where an element's atoms differ by 0.05 e or more.", "A Bader charge is not an oxidation state: in a salt it's usually smaller, and in an alloy it also counts how the atoms share the space.", "Our own script averages the atoms' charges, and gives any maximum of the density on a bond between two like atoms of a non-metal or metalloid to those atoms.", "The values leave out spin–orbit coupling.", "The remaining notes are on the crystal's structure and ground state.", "The gap of a halide in r²SCAN+rVV10 is typically 25 to 35% too narrow, by our tests."], "values": {"mean_charges_e": {"Rb": 0.89, "Mg": 1.74, "Hg": 0.98, "Cl": -0.71}, "charges_of_unlike_sites_e": {"Cl1": -0.62, "Cl2": -0.75}, "mean_basin_volumes_Å3": {"Rb": 29.4, "Mg": 5.4, "Hg": 18.6, "Cl": 31.2}}, "structure": {"cell": {"a": 7.288, "c": 8.94}, "sites": [["Rb", "1a", 0, 0, 0], ["Rb", "2d", "1/3", "2/3", 0.3321], ["Mg", "1b", 0, 0, 0.5], ["Hg", "2d", "1/3", "2/3", 0.825], ["Cl", "3e", 0.5, 0, 0], ["Cl", "6i", 0.161, 0.839, 0.6594]], "relaxed_in": "r²SCAN+rVV10", "starting_structure": "a calculated one from the Alexandria database"}, "ground_state": {"method": "r²SCAN+rVV10", "program": "our DFT code", "energy_above_hull_meV_per_atom": 37, "magnetic_order": "none"}, "run_times": {"this_property": ["Our DFT code, r²SCAN+rVV10 single point with Bader charges (15 atoms, 5×5×5 k-mesh): 30 s on 4 vCPUs (Intel Xeon)."]}}